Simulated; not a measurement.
{"formula": "LaY5N6", "space_group": "C2/m", "property": "electronic permittivity and Born charges", "method": {"name": "HSE06 perturbation theory, with the ions held, on the structure from r²SCAN", "program": "dft", "known_error": "In our tests of HSE06 on 19 crystals without moments, the electronic permittivity was typically 2% from the measured one, and at worst 35% too low."}, "notes": ["The structure's stability wasn't tested in HSE06."], "caution": "Some of these results are doubtful; see the notes after them.", "structure": {"cell": {"a": 6.088, "b": 10.545, "c": 6.08, "beta": 109.48}, "sites": [["La", "2a", 0, 0, 0], ["Y", "2d", 0, 0.5, 0.5], ["Y", "4g", 0, 0.3336, 0], ["Y", "4h", 0, 0.1687, 0.5], ["N", "4i", 0.2591, 0, 0.7449], ["N", "8j", 0.243, 0.328, 0.7453]], "relaxed_in": "r²SCAN", "starting_structure": "a calculated one from the Alexandria database"}, "values": {"electronic_permittivity": null, "refractive_index": null, "principal_refractive_indices": null, "birefringence": null, "reflectance_below_the_gap": null, "electronic_polarisability_Å3_per_formula_unit": null, "electronic_permittivity_tensor": null, "born_charges_e": null}, "ground_state": {"method": "r²SCAN", "program": "dft", "energy_above_hull_meV_per_atom": 35, "magnetic_order": "none"}, "notes_on_the_results": {"notes": ["Those differ slightly, which adds to the error of any difference between the runs, and can by itself fail a check.", "The numbers that follow are only as calculated, and are too unsure to count as results. The response to a field didn't converge with the k-points of our usual mesh, and no finer one was run.", "Electronic permittivity ε∞, with the ions held: 7.80 along b, and from 7.78 to 7.82 in the plane of a and c, with a mean of 7.80. Well below the gap and above the vibrations, the mean gives a refractive index of 2.792, and the birefringence is 0.007.", "Born charges in e, as means over directions: La +4.99, Y1 +4.16, Y2 +4.12, Y3 +4.16, N1 −4.35, N2 −4.25.", "Where the gap without exact exchange is narrow or closed, as it is here, HSE06's electronic permittivity can be far off.", "The remaining notes are on the crystal's structure and ground state.", "At its size, the gap in r²SCAN is typically 20 to 40% too narrow, by our tests, and can be under half the real one."]}, "run_times": {"this_property": ["HSE06 single point (12 atoms, 36 k-points): 10 s on 16 vCPUs (AMD EPYC).", "HSE06 DFPT permittivity and Born charges with their ground state (12 atoms, 36 k-points): 5.4 min on 16 vCPUs (AMD EPYC).", "r²SCAN DFPT permittivity and Born charges with their ground state (12 atoms, 36 k-points): 24 s on 16 vCPUs (AMD EPYC).", "r²SCAN DFPT permittivity and Born charges with their ground state (12 atoms, 6×6×6 k-mesh, further k-points of its own for the field's response): 45 s on 16 vCPUs (AMD EPYC).", "Together these used 1.8 vCPU-hours."]}}